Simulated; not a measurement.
{"step": "CH3CNHC* → CH3CNC* + H*", "face": "Ru(0001)", "about": "Part of a network of reactions for the thermal atomic layer deposition of Ru on itself. The slab was cut from the crystal at rev-vdW-DF2's lattice (a = 2.711, c = 4.276 Å), and is 6.4 Å thick, with its lowest 50% of atoms held. In rev-vdW-DF2's tests of this slab with Cl, CO and an adatom, a finer k-mesh than the energies' moved an energy of adsorption by up to 0.01 eV (0.5%), a wider cell (where the site was the same) by 0.01 eV (0.6%), and more held layers by 0.07 eV (3.3%), where the percentages are of those energies' mean size.", "method": "Plane-wave PAW DFT in our DFT code. rev-vdW-DF2 made the structures and vibrations, from starts that learned potentials proposed, and r²SCAN+rVV10, optB88-vdW and RPBE are single points on those structures. optB88-vdW is close kin to rev-vdW-DF2, so their agreement shows little, and RPBE has no dispersion, so it binds large fragments too weakly. A star marks what is adsorbed. Each fragment is alone in its cell on a clean face, where a film that grows is crowded and rough. Energies are electronic, with no zero-point energy unless they say so. The slab is Ru64, with its lowest 32 atoms held, in a cell of 1.02 nm² by 22.5 Å, with a dipole correction. Its k-mesh is 2×2 shifted for structures and 3×3 shifted for energies, which are extrapolated from a Gaussian smearing of 0.2 eV. Each energy had a search for lower electronic states. rev-vdW-DF2's also tested for a magnet, and the other methods have spin only where it found one. Wavenumbers are with the slab held still, so by the reduced mass the stretch of a bond to one of its atoms is too low, by up to about half where that atom is much the lighter. Reactants and products are each at their lowest found, and apart, from runs that aren't among those timed here. Atoms count as bonded within 1.22 times the sum of their covalent radii plus 0.1 Å, and hollows of different stacking aren't told apart.", "search": "The learned potential PET-MAD began 18 scans and 40 guesses with the bonds half made, and refined the lowest, which it also tried at 24 other places. Another learned potential climbed from 32 copies of the lowest tops. DFT tried 3 of the lowest paths, and a lower one may exist. Moves between sites and conformers are taken to be faster than the step. One calculator jumped between all these structures, which is the likely cause of any warning on its trajectory's energy.", "known_errors": ["Against 15 barriers of small molecules on Ru, Rh, Ir and NiAl, derived from measurements (three are those of functionals that match molecular beams, one of them RPBE), the mean absolute error was 0.41 eV (46% of the mean size) in rev-vdW-DF2, 0.50 (55%) in r²SCAN+rVV10, 0.35 (39%) in optB88-vdW and 0.16 (18%) in RPBE. On average rev-vdW-DF2 put the 7 from the gas 0.56 eV (77%) too low, the 5 splittings on the surface 0.29 eV (31%) too low and the 3 recombinations 0.28 eV (22%) too high. In rev-vdW-DF2, 29 differences between them of over 0.2 eV (0.87 on average) were 58% off, and 86% had the right sign. So rev-vdW-DF2 missed our pass mark (0.2 eV and 25%, with differences under 50% off and 85% right in sign). RPBE met it. Trends between faces are barely tested. No measured case had a halogen, a precursor or a large ligand, or was on Mo or a silicide.", "A random 162 steps were searched again on PET-MAD alone, about three times as hard and from another seed. In rev-vdW-DF2 its top was over 0.1 eV lower (about 14% of a typical barrier) in 24, and that much higher in 11. Only 10 of the lower ones were converged saddles that lead to the products, and those were at most 0.5 eV lower.", "As a test of the program alone, VASP made r²SCAN+rVV10 single points on the same structures for 1099 steps of smaller fragments without spin. Its barriers differed from our DFT code's by a mean 0.004 eV (0.6% of their mean size), and by at most 0.03."], "outcome": "The top is a saddle that was converged on DFT's forces, with a negative curvature along its mode. DFT relaxations from its two sides gave the structures before and after it. Those could stop at 0.05 eV/Å, so either may be a shelf and no true minimum.", "top_above_the_reactants_eV": {"rev-vdW-DF2": 1.16, "r²SCAN+rVV10": 1.26, "optB88-vdW": 1.19, "RPBE": 1.13, "range": "0.13 eV, 11% of their mean size (0.10 eV without RPBE)"}, "reaction_energy_eV": {"rev-vdW-DF2": -0.15, "r²SCAN+rVV10": -0.22, "optB88-vdW": -0.12, "RPBE": -0.11, "range": "0.11 eV, 73% of their mean size (0.10 eV without RPBE)", "signs": "agree"}, "rates": {"about": "By transition-state theory, at kT/h over the highest in free energy of the top and the two sides, with no tunnelling, diffusion or count of equivalent paths. Where two fragments meet, a constant is per site, and is to be multiplied by both coverages. The adsorbate's atoms vibrate harmonically on a rigid slab, with imaginary modes and those under 50 cm⁻¹ raised to that, which understates the entropy of what is loosely bound.", "°C": [200, 300, 400], "forward": {"rev-vdW-DF2_zero_point_change_to_the_top_eV": -0.21, "rev-vdW-DF2_prefactor_over_the_top_at_300_°C_per_s": "8.5e+12", "log10_rate_constant_per_s": {"rev-vdW-DF2": [2.6, 4.5, 5.8], "r²SCAN+rVV10": [1.6, 3.6, 5.1], "optB88-vdW": [2.3, 4.3, 5.6], "RPBE": [3.0, 4.8, 6.1], "range": [1.4, 1.2, 1.0], "range_without_RPBE": [1.0, 0.9, 0.7]}}, "backward": {"rev-vdW-DF2_zero_point_change_to_the_top_eV": -0.03, "rev-vdW-DF2_prefactor_over_the_top_at_300_°C_per_s": "1.2e+13", "log10_rate_constant_per_s": {"rev-vdW-DF2": [-0.7, 1.8, 3.5], "r²SCAN+rVV10": [-2.5, 0.3, 2.2], "optB88-vdW": [-0.7, 1.8, 3.5], "RPBE": [0.1, 2.4, 4.0], "range": [2.6, 2.1, 1.8], "range_without_RPBE": [1.8, 1.5, 1.3]}}}, "in_rev-vdW-DF2": {"apart": {"CH3CNHC*": "C to 3 Ru; N to 1 Ru; C to 2 Ru", "CH3CNC*": "C to 3 Ru; N to 1 Ru; C to 2 Ru", "H*": "H to 3 Ru"}, "along_the_path": {"before": {"eV_against_the_top_on_the_structures_mesh": -1.06, "parting_N2–H3_Å": 1.03, "bonded": "C to 3 Ru; N to 1 Ru; C to 2 Ru"}, "top": {"eV_against_the_top_on_the_structures_mesh": 0.0, "parting_N2–H3_Å": 1.53, "bonded": "C to 3 Ru; N to 1 Ru; H to 1 Ru; C to 2 Ru"}, "after": {"eV_against_the_top_on_the_structures_mesh": -0.81, "parting_N2–H3_Å": 2.71, "bonded": "C to 3 Ru; N to 1 Ru; H to 3 Ru; C to 2 Ru"}}, "at_the_top": {"bonds_to_the_slab_Å": {"C1–Ru(s)": [1.97, 2.04, 2.13], "N2–Ru(s)": [2.26], "H3–Ru(s)": [1.73], "C4–Ru(s)": [2.05, 2.23]}, "own_bonds_Å": {"C1–N2": 1.36, "N2–C4": 1.49, "C4–C5": 1.5, "C5–H6": 1.1, "C5–H7": 1.1, "C5–H8": 1.1}, "bader_charge_e": -0.76, "bader_charges_e": {"C1": -0.0, "N2": -0.9, "H3": 0.07, "C4": -0.03, "C5": 0.03, "H6": 0.03, "H7": 0.03, "H8": 0.01}, "work_function_eV": {"clean": 5.3, "with_it": 5.03}, "d_band_centre_of_the_bonded_atoms_when_clean_eV": -1.46, "largest_move_of_a_slab_atom_Å": 0.16, "wavenumbers_cm-1": "1118i 108 153 202 262 272 349 389 459 526 538 573 756 947 1019 1082 1197 1334 1396 1405 1574 2902 2962 2991", "structure_Å": "C1 0.00 0.00 1.28; N2 -0.58 0.93 2.08; H3 -0.09 2.32 1.66; C4 -2.01 0.67 1.75; C5 -2.80 0.33 2.98; H6 -2.80 1.20 3.66; H7 -2.34 -0.52 3.52; H8 -3.84 0.07 2.74; Ru(s) 1.39 -0.73 0.09; Ru(s) -0.03 1.73 0.04; Ru(s) -1.49 -0.76 0.12; Ru(s) -2.71 1.63 0.09"}}, "run_times": ["a search for a fragment's poses with the learned potential PET-MAD (72 atoms): 323 s on 16 vCPUs (AMD EPYC).", "a search for a step's saddles with the learned potential PET-MAD (72 atoms): 839 s on 16 vCPUs (AMD EPYC).", "rev-vdW-DF2 search for a saddle and its ends in our DFT code, with the learned potential PET-MAD choosing the steps, 2 runs (72 atoms): 350 to 549 s each on 16 vCPUs (AMD EPYC).", "rev-vdW-DF2 relaxation of a slab in our DFT code (64 atoms): 29 s on 16 vCPUs (AMD EPYC).", "rev-vdW-DF2 single point on a slab in our DFT code, with a search for lower electronic states, 3 runs (64 to 72 atoms): 16 to 359 s each on 16 vCPUs (AMD EPYC).", "r²SCAN+rVV10 single point on a slab in our DFT code, with a search for lower electronic states, 2 runs (64 to 72 atoms): 130 to 209 s each on 16 vCPUs (AMD EPYC).", "optB88-vdW single point on a slab in our DFT code, with a search for lower electronic states, 2 runs (64 to 72 atoms): 32 to 76 s each on 16 vCPUs (AMD EPYC).", "RPBE single point on a slab in our DFT code, with a search for lower electronic states, 2 runs (64 to 72 atoms): 24 to 55 s each on 16 vCPUs (AMD EPYC).", "searches for saddles and their ends with a learned potential, and not DFT (72 atoms): 15 s on one shared H100.", "rev-vdW-DF2 force constants of an adsorbate by finite differences in our DFT code, 2 runs (72 atoms): 399 to 412 s each on 16 vCPUs (AMD EPYC)."]}